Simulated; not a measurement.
{"formula": "Y4N3F", "space_group": "Cmmm", "property": "optical response and colour of a metal", "method": {"name": "r²SCAN", "program": "dft", "known_error": "In our tests on 21 metals, its reflectance near 633 nm missed the measured one by 4 percentage points in the median, but by 19 to 28 in copper, TiN and AuAl₂, and in an earlier test by 38 in VN."}, "notes": ["The spectrum is that of independent particles, without local fields or spin–orbit coupling. The free electrons' damping isn't calculated, but taken as 0.1 eV. The transitions between bands are smeared by 0.1 eV, and their lifetimes, which would smooth peaks and dips, are left out.", "A reflectance is a flat surface's at normal incidence, and the colour is that of its mirror reflection in daylight. They and ε are means over polarisations. The film is free-standing and has that mean ε, and the sunlight is AM1.5G. The sphere is far smaller than the wavelength, and a value for a range is a mean over photon energy. The dip is the lowest clear local minimum from 390 to 750 nm, and its place is only rough.", "The lowest plasmon is taken as the first energy at which ε₁ rises through zero with an ε₂ under 2, or under 5 if that zero is sharp. The strongest peak of energy loss can lie far higher."], "values": {"unscreened_plasma_energy_of_free_electrons_eV": 4.51, "least_unscreened_plasma_energy_over_polarisations_eV": 3.96, "polarisation_of_plasmon_and_onset": "along c", "lowest_plasmon_eV": 2.38, "interband_onset_eV": null, "width_of_clear_window_above_plasmon_eV": 0.25, "reflectance_percent": {"450 nm": 11, "550 nm": 35, "633 nm": 59, "650 nm": 62}, "permittivity_at_633_nm": {"ε1": -3.1, "ε2": 2.8}, "dip_in_reflectance": {"wavelength_nm": 480, "reflectance_percent": 11}, "interband_ε2": {"0.5 eV": 13, "0.75 eV": 8.1, "1 eV": 12, "1.25 eV": 10, "1.5 eV": 7.2, "2 eV": 2.4, "3 eV": 2.2, "5 eV": 3.8}, "plasmonic_quality_−ε1/ε2_at_633_nm": 1.1, "colour_CIELAB": {"L*": 66, "a*": 17, "b*": 44, "C*": 47}, "sunlight_absorbed_by_an_opaque_piece_percent": 46, "daylight_through_a_10_nm_film_percent": 78, "width_of_hyperbolic_range_eV": 0.0, "absorption_of_a_small_sphere_in_water_um2_per_um3": {"400 to 700 nm": 36, "700 to 1350 nm": 12}, "mean_interband_ε2_from_800_to_2500_nm": 9.9}, "structure": {"cell": {"a": 6.958, "b": 9.768, "c": 3.456}, "sites": [["Y", "4g", 0.2683, 0, 0], ["Y", "4j", 0, 0.2583, 0.5], ["N", "2c", 0.5, 0, 0.5], ["N", "4e", 0.25, 0.25, 0], ["F", "2d", 0, 0, 0.5]], "relaxed_in": "r²SCAN", "starting_structure": "a calculated one from the Alexandria database"}, "ground_state": {"method": "r²SCAN", "program": "dft", "energy_above_hull_meV_per_atom": 94, "magnetic_order": "none"}, "notes_on_the_results": {"notes": ["The free electrons' plasma energy is 4.51 eV (4.0 along a, 4.4 along b and 5.1 along c). The plasmon is given for light polarised along c, where the crystal conducts best. With the transitions between bands, the lowest plasmon lies at 2.38 eV, where that polarisation's ε₁ rises through zero and ε₂, with the free electrons' part, is 0.74. By axis, the lowest plasmons are: none under 8 eV (a zero at 0.91 eV is too damped) along a, 2.40 eV along b and 2.38 eV along c.", "Up to 8 eV, the mean ε₂ of the transitions between bands has local peaks of 13 at 1.1 eV and 3.5 at 3.7 eV. For light polarised along c, the ε₂ of the transitions between bands is already over 1 at 0.3 eV, the lowest energy that is looked at, so no onset is given. But it falls under 1 higher up. Counting only energies below 5 eV, it stays there longest from 2.05 eV, and that stretch ends at 2.63 eV. It stays under 1 from the plasmon up to 2.63 eV, which is a clear window of 0.25 eV.", "At 633 nm, by axis, ε is −2.5 + 3.8i along a, −3.4 + 3.1i along b and −3.5 + 1.5i along c. Depending on the polarisation, it reflects 47% along a, 57% along b and 72% along c, a contrast of 26 points by the unrounded values.", "Between 0.5 and 5 eV, a small sphere of it in water absorbs with its most prominent peak at 1.98 eV, where its cross-section for each volume is 89 μm² per μm³ and ε is −3.3 + 1.4i for the polarisation that absorbs most. The sphere's plasmon needs ε₁ near −3.5 and a small ε₂.", "From 2.26 eV to 2.39 eV, ε₁ is negative for one polarisation and positive for another, and that is the widest of several such stretches. But to count as hyperbolic it has to be larger in size than ε₂ in both, and no such range is 0.05 eV wide. Within that stretch it comes nearest at 2.36 eV, where ε is 0.54 + 3.7i along a, −0.22 + 1.9i along b and −0.13 + 0.75i along c."]}, "run_times": {"this_property": ["r²SCAN single point with independent-particle optics (8 atoms, 540 k-points, 91 bands, k·p interpolation between the k-points): 41 s on 4 vCPUs (AMD EPYC)."]}}